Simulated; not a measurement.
{"material": "amorphous Si₀.₇Zr₀.₃O₂ on Ge", "family": "amorphous insulators on silicon, germanium and other cubic channels", "design": {"channel": "Ge", "host": "Si", "guest": "Zr", "share": 0.3, "nitrogen": 0}, "what": "one periodic stack of amorphous Si₀.₇Zr₀.₃O₂ and Ge(001), with two interfaces", "formula": "Zr13Ge88O104Si31", "method": "A stack is periodic, with two abrupt interfaces on Ge(001), and has no native oxide, interlayer, hydrogen or fixed charge. The insulator has just enough extra anions to take the electrons of the faces' cut bonds. The insulator was melted and quenched between the faces by the learned potential PET-MAD, with every mass set to 25 u, under restraints that keep the channel whole, its back bonds free of anions, the anions apart and the film unpolarised. Then r²SCAN relaxed it for up to about eight steps at one k-point, with the channel's inner planes held, and lined up the two sides by the potentials at their atoms. The insulator's edges are medians over 6 cells of the glass alone, which PET-MAD quenched and r²SCAN relaxed. They are from PBE0 with 1/ε∞ of exact exchange, in one snapshot of PET-MAD's zero-point and 300 K vibrations. The channel's edges are HSE06's at r²SCAN's lattice, with the valence edge raised as spin–orbit coupling raises r²SCAN's. The code is our DFT code, but for the channel's lattice and spin–orbit shift and the glass's ε∞, which are VASP's.", "check_against_measurements": {"summary": "This method failed its check, against internal photoemission from one group on 12 channels and photoemission from seven groups on silicon. Between channels, a change in the insulator's conduction edge over the channel's valence edge was 0.68 eV off (root mean square), where 0.5 was allowed and predicting no change gives 0.70. A change of insulator was 0.69 eV off for electrons, against 0.64, and 0.87 for holes, against 0.92. Without silica, both were about twice as far off as predicting no change. Against internal photoemission, the conduction edges of insulators other than silica lay 0.5 eV too low on silicon, on average, and 0.5 eV too high on germanium. Barriers for holes were 0.7 eV too high on average, and Al₂O₃'s and HfO₂'s on silicon 0.9 to 2.3 eV too high. Nine of the alloy channels weren't compared, SiGe among them. The channel's gap, which the barrier for electrons subtracts, is unchecked, as are the density, the permittivity and the bonds.", "properties": {}}, "caveats": ["The potential feels no long-range field, and it sets where the ions near the interface end up, and so the interface's dipole. Melting eight pairs again in r²SCAN moved their mean barriers by up to 0.7 eV, and the standard errors leave that out.", "A stack has a gap if r²SCAN gives it over 0.3 eV at its one k-point. The others are averaged in, and the mean is unsound if they are the majority.", "By our own rule, a cell is partly crystallised if its cations' strongest Bragg peak is over half a perfect crystal's. Glassy ones have 0.15 to 0.4 of it, and some lie between.", "The hybrid's gaps of these glasses can miss those of real films by about 2 eV either way. Silica's is 9.9 eV against a measured 8.9 (Afanas'ev and Stesmans, 2000)."], "this_stack": {"electron_barrier_ev": 3.516, "hole_barrier_ev": 4.059, "r2scan_gap_at_one_k_point_ev": 0.616}, "mean_of_all_stacks": {"electron_barrier_ev": 3.695, "hole_barrier_ev": 3.878, "percent_with_a_gap": 90.0}, "partly_crystallised": false, "strongest_bragg_peak_of_the_cations": 0.179, "mean_atom_of_the_channel_faces": {"bonds_to_insulator_anions": 2.0, "bonds_to_insulator_cations": 0.0, "bonds_along_the_face": 0.125, "share_with_under_four_bonds": 0.0}, "largest_force_left_ev_angstrom": 0.124, "quench_ps": 13.8, "structure_from_learned_potential": {"lattice_angstrom": [[11.361, 0.0, 0.0], [0.0, 11.361, 0.0], [0.0, 0.0, 32.401]], "sites_fractional": [["Ge", 0.9836, 0.9963, 0.4409], ["Ge", 0.2803, 0.2907, 0.4432], ["Ge", 0.0592, 0.5568, 0.4335], ["Ge", 0.2306, 0.7147, 0.4398], ["Ge", 0.527, 0.0479, 0.4419], ["Ge", 0.7333, 0.251, 0.4232], ["Ge", 0.4754, 0.4995, 0.4584], ["Ge", 0.7703, 0.7886, 0.4353], ["Ge", 0.1398, 0.3894, 0.3946], ["Ge", 0.3721, 0.1349, 0.398], ["Ge", 0.1313, 0.878, 0.4], ["Ge", 0.3913, 0.6241, 0.3984], ["Ge", 0.6069, 0.3906, 0.3885], ["Ge", 0.8843, 0.1305, 0.3917], ["Ge", 0.6239, 0.8945, 0.3949], ["Ge", 0.8817, 0.6333, 0.3965], ["Ge", 0.0102, 0.2595, 0.3517], ["Ge", 0.2532, 0.0022, 0.3541], ["Ge", 0.0051, 0.7577, 0.352], ["Ge", 0.2636, 0.5071, 0.3504], ["Ge", 0.4952, 0.2489, 0.3491], ["Ge", 0.7552, 0.0063, 0.3496], ["Ge", 0.5059, 0.7566, 0.353], ["Ge", 0.7553, 0.5055, 0.3513], ["Ge", 0.125, 0.125, 0.3068], ["Ge", 0.375, 0.375, 0.3068], ["Ge", 0.125, 0.625, 0.3068], ["Ge", 0.375, 0.875, 0.3068], ["Ge", 0.625, 0.125, 0.3068], ["Ge", 0.875, 0.375, 0.3068], ["Ge", 0.625, 0.625, 0.3068], ["Ge", 0.875, 0.875, 0.3068], ["Ge", 0.0, 0.0, 0.263], ["Ge", 0.25, 0.25, 0.263], ["Ge", 0.0, 0.5, 0.263], ["Ge", 0.25, 0.75, 0.263], ["Ge", 0.5, 0.0, 0.263], ["Ge", 0.75, 0.25, 0.263], ["Ge", 0.5, 0.5, 0.263], ["Ge", 0.75, 0.75, 0.263], ["Ge", 0.125, 0.375, 0.2191], ["Ge", 0.375, 0.125, 0.2191], ["Ge", 0.125, 0.875, 0.2191], ["Ge", 0.375, 0.625, 0.2191], ["Ge", 0.625, 0.375, 0.2191], ["Ge", 0.875, 0.125, 0.2191], ["Ge", 0.625, 0.875, 0.2191], ["Ge", 0.875, 0.625, 0.2191], ["Ge", 0.0, 0.25, 0.1753], ["Ge", 0.25, 0.0, 0.1753], ["Ge", 0.0, 0.75, 0.1753], ["Ge", 0.25, 0.5, 0.1753], ["Ge", 0.5, 0.25, 0.1753], ["Ge", 0.75, 0.0, 0.1753], ["Ge", 0.5, 0.75, 0.1753], ["Ge", 0.75, 0.5, 0.1753], ["Ge", 0.125, 0.125, 0.1315], ["Ge", 0.375, 0.375, 0.1315], ["Ge", 0.125, 0.625, 0.1315], ["Ge", 0.375, 0.875, 0.1315], ["Ge", 0.625, 0.125, 0.1315], ["Ge", 0.875, 0.375, 0.1315], ["Ge", 0.625, 0.625, 0.1315], ["Ge", 0.875, 0.875, 0.1315], ["Ge", 0.0038, 0.9926, 0.0851], ["Ge", 0.2596, 0.2396, 0.088], ["Ge", 0.0073, 0.4905, 0.0889], ["Ge", 0.2505, 0.7487, 0.0857], ["Ge", 0.5035, 0.995, 0.0889], ["Ge", 0.7524, 0.2479, 0.0858], ["Ge", 0.4971, 0.4996, 0.0846], ["Ge", 0.7567, 0.7461, 0.0872], ["Ge", 0.1241, 0.3515, 0.0472], ["Ge", 0.3815, 0.1129, 0.0439], ["Ge", 0.1191, 0.858, 0.0387], ["Ge", 0.3726, 0.6267, 0.0383], ["Ge", 0.6229, 0.3691, 0.0415], ["Ge", 0.8706, 0.1109, 0.0412], ["Ge", 0.6091, 0.855, 0.0454], ["Ge", 0.8966, 0.6243, 0.0461], ["Ge", 0.9914, 0.2428, 0.997], ["Ge", 0.2691, 0.9732, 0.001], ["Ge", 0.0406, 0.695, 0.9827], ["Ge", 0.231, 0.4893, 0.0056], ["Ge", 0.5258, 0.2129, 0.9978], ["Ge", 0.7174, 0.9949, 0.0046], ["Ge", 0.4798, 0.7655, 0.989], ["Ge", 0.7392, 0.5254, 0.0088], ["O", 0.0852, 0.4669, 0.886], ["Zr", 0.9402, 0.4647, 0.9379], ["O", 0.3013, 0.7488, 0.4882], ["Zr", 0.1373, 0.882, 0.8353], ["O", 0.9222, 0.7739, 0.6728], ["O", 0.269, 0.3651, 0.593], ["O", 0.1475, 0.7574, 0.7919], ["O", 0.5699, 0.4395, 0.8484], ["O", 0.0525, 0.2309, 0.5549], ["O", 0.2701, 0.9678, 0.8116], ["O", 0.515, 0.4944, 0.9487], ["Si", 0.4195, 0.3908, 0.9421], ["Zr", 0.3287, 0.4233, 0.6449], ["O", 0.1122, 0.5744, 0.7382], ["O", 0.33, 0.6805, 0.5665], ["O", 0.7821, 0.3136, 0.8171], ["O", 0.7425, 0.5336, 0.7234], ["O", 0.6057, 0.915, 0.5388], ["O", 0.9466, 0.2024, 0.8626], ["O", 0.9142, 0.9007, 0.551], ["Si", 0.3499, 0.7159, 0.6153], ["Si", 0.4999, 0.1794, 0.7527], ["Zr", 0.8073, 0.8565, 0.7053], ["Si", 0.4919, 0.3365, 0.8251], ["O", 0.4829, 0.2596, 0.9463], ["O", 0.117, 0.0175, 0.5834], ["O", 0.815, 0.147, 0.5569], ["O", 0.692, 0.6211, 0.8833], ["Zr", 0.2296, 0.3603, 0.859], ["Si", 0.9904, 0.1324, 0.9027], ["O", 0.1786, 0.2349, 0.8191], ["O", 0.0192, 0.0619, 0.4871], ["Si", 0.8867, 0.7649, 0.5565], ["O", 0.0315, 0.4927, 0.482], ["O", 0.4284, 0.7685, 0.7049], ["O", 0.3855, 0.5383, 0.5013], ["Zr", 0.7343, 0.6947, 0.9388], ["Zr", 0.5131, 0.0818, 0.8885], ["Zr", 0.8015, 0.7398, 0.8324], ["O", 0.7663, 0.5158, 0.9543], ["O", 0.0613, 0.5944, 0.6581], ["O", 0.807, 0.3525, 0.4561], ["O", 0.6222, 0.0993, 0.9789], ["O", 0.7828, 0.7464, 0.7586], ["O", 0.1145, 0.0631, 0.892], ["O", 0.4685, 0.7017, 0.8464], ["O", 0.3254, 0.6367, 0.7635], ["Zr", 0.4795, 0.594, 0.896], ["Zr", 0.9751, 0.0692, 0.548], ["Si", 0.6405, 0.7829, 0.5261], ["O", 0.3141, 0.3887, 0.9757], ["O", 0.4452, 0.8387, 0.782], ["Si", 0.7317, 0.4133, 0.4939], ["O", 0.9254, 0.5963, 0.8434], ["O", 0.5448, 0.7355, 0.9381], ["O", 0.8333, 0.5657, 0.6494], ["O", 0.7332, 0.3624, 0.6718], ["Si", 0.5176, 0.8243, 0.8309], ["O", 0.3314, 0.5933, 0.6395], ["O", 0.3749, 0.8803, 0.9754], ["Si", 0.622, 0.064, 0.681], ["Si", 0.5087, 0.0206, 0.54], ["O", 0.5215, 0.9626, 0.6707], ["O", 0.6549, 0.8231, 0.8211], ["O", 0.6502, 0.1409, 0.4503], ["O", 0.9287, 0.6581, 0.9443], ["O", 0.4646, 0.0293, 0.4909], ["O", 0.8282, 0.0788, 0.8098], ["O", 0.4256, 0.358, 0.4433], ["O", 0.6811, 0.0322, 0.8974], ["O", 0.9048, 0.0259, 0.9158], ["O", 0.156, 0.541, 0.817], ["Si", 0.2773, 0.1102, 0.712], ["O", 0.1969, 0.0769, 0.9673], ["Si", 0.9576, 0.5419, 0.5223], ["O", 0.9029, 0.9517, 0.7457], ["O", 0.6066, 0.1221, 0.727], ["O", 0.5783, 0.1352, 0.5554], ["O", 0.559, 0.6458, 0.7567], ["O", 0.9351, 0.8673, 0.8232], ["Si", 0.6265, 0.3112, 0.6426], ["O", 0.0574, 0.0348, 0.8003], ["O", 0.6241, 0.4936, 0.4742], ["O", 0.0385, 0.4892, 0.5581], ["Si", 0.3831, 0.6723, 0.521], ["O", 0.3154, 0.9814, 0.7319], ["O", 0.3608, 0.3856, 0.8191], ["O", 0.5011, 0.2211, 0.8548], ["O", 0.7482, 0.0028, 0.6784], ["O", 0.2428, 0.8627, 0.8836], ["O", 0.7442, 0.7386, 0.5563], ["O", 0.3872, 0.2011, 0.7218], ["O", 0.6859, 0.7625, 0.4789], ["Si", 0.8157, 0.4706, 0.6863], ["O", 0.9431, 0.7057, 0.5972], ["O", 0.109, 0.701, 0.8745], ["O", 0.9103, 0.3752, 0.9898], ["Si", 0.0624, 0.577, 0.8548], ["Zr", 0.1534, 0.3575, 0.5467], ["Si", 0.1034, 0.1703, 0.7843], ["Si", 0.7016, 0.6283, 0.7565], ["O", 0.165, 0.1554, 0.7397], ["O", 0.3941, 0.0013, 0.5687], ["O", 0.7332, 0.5829, 0.8029], ["O", 0.2325, 0.2485, 0.9059], ["O", 0.8232, 0.4925, 0.5196], ["O", 0.1894, 0.4162, 0.6843], ["O", 0.6542, 0.7771, 0.6863], ["O", 0.5372, 0.2942, 0.7791], ["Zr", 0.2619, 0.9935, 0.6106], ["Si", 0.1858, 0.628, 0.7761], ["O", 0.8482, 0.4021, 0.8936], ["O", 0.3194, 0.6552, 0.914], ["O", 0.6034, 0.1715, 0.6501], ["O", 0.5014, 0.3779, 0.6488], ["O", 0.2311, 0.3013, 0.4931], ["Zr", 0.7482, 0.4603, 0.8489], ["Si", 0.369, 0.9706, 0.7777], ["O", 0.7606, 0.8996, 0.9612], ["O", 0.1095, 0.5481, 0.9743], ["O", 0.4604, 0.0759, 0.7849], ["O", 0.6751, 0.6697, 0.9991], ["O", 0.4843, 0.9421, 0.8538], ["O", 0.2568, 0.0939, 0.6636], ["Si", 0.6934, 0.2196, 0.5583], ["Si", 0.921, 0.9823, 0.7923], ["Si", 0.2297, 0.1112, 0.9195], ["O", 0.9499, 0.4371, 0.7019], ["O", 0.3572, 0.0581, 0.912], ["Si", 0.2128, 0.7455, 0.909], ["O", 0.5192, 0.7089, 0.525], ["Si", 0.5266, 0.8178, 0.6711], ["O", 0.0055, 0.2276, 0.9405], ["Si", 0.9409, 0.6602, 0.6437], ["Si", 0.7848, 0.952, 0.9138], ["O", 0.1424, 0.7768, 0.9511], ["O", 0.8789, 0.8865, 0.4531], ["Si", 0.4375, 0.7139, 0.7501], ["O", 0.9465, 0.6841, 0.5194], ["Si", 0.8782, 0.2121, 0.8182], ["O", 0.4828, 0.7648, 0.627], ["O", 0.3712, 0.4312, 0.8966], ["O", 0.6757, 0.3074, 0.5189], ["Si", 0.08, 0.5007, 0.6958], ["O", 0.6782, 0.3124, 0.5961], ["O", 0.799, 0.8231, 0.8919], ["O", 0.2626, 0.8244, 0.625], ["O", 0.9762, 0.2364, 0.782]]}, "structure_after_r2scan": {"lattice_angstrom": [[11.361, 0.0, 0.0], [0.0, 11.361, 0.0], [0.0, 0.0, 32.401]], "sites_fractional": [["Ge", 0.9872, 0.9919, 0.4397], ["Ge", 0.2758, 0.2915, 0.4418], ["Ge", 0.0579, 0.5545, 0.4358], ["Ge", 0.2252, 0.712, 0.4386], ["Ge", 0.5249, 0.0401, 0.4426], ["Ge", 0.7377, 0.2325, 0.4281], ["Ge", 0.4652, 0.5026, 0.4554], ["Ge", 0.7681, 0.7917, 0.4373], ["Ge", 0.1345, 0.3886, 0.3953], ["Ge", 0.3687, 0.1295, 0.4004], ["Ge", 0.1316, 0.8755, 0.3986], ["Ge", 0.3844, 0.6248, 0.3963], ["Ge", 0.6291, 0.3612, 0.3837], ["Ge", 0.8854, 0.1238, 0.3908], ["Ge", 0.6231, 0.891, 0.3953], ["Ge", 0.8784, 0.6314, 0.401], ["Ge", 0.0078, 0.2588, 0.3513], ["Ge", 0.2523, 0.0007, 0.3531], ["Ge", 0.0003, 0.7534, 0.3527], ["Ge", 0.2586, 0.5038, 0.3499], ["Ge", 0.4861, 0.2429, 0.3495], ["Ge", 0.7517, 0.0035, 0.3492], ["Ge", 0.5048, 0.7556, 0.3522], ["Ge", 0.7561, 0.5083, 0.3523], ["Ge", 0.125, 0.125, 0.3068], ["Ge", 0.375, 0.375, 0.3068], ["Ge", 0.125, 0.625, 0.3068], ["Ge", 0.375, 0.875, 0.3068], ["Ge", 0.625, 0.125, 0.3068], ["Ge", 0.875, 0.375, 0.3068], ["Ge", 0.625, 0.625, 0.3068], ["Ge", 0.875, 0.875, 0.3068], ["Ge", 0.0, 0.0, 0.263], ["Ge", 0.25, 0.25, 0.263], ["Ge", 0.0, 0.5, 0.263], ["Ge", 0.25, 0.75, 0.263], ["Ge", 0.5, 0.0, 0.263], ["Ge", 0.75, 0.25, 0.263], ["Ge", 0.5, 0.5, 0.263], ["Ge", 0.75, 0.75, 0.263], ["Ge", 0.125, 0.375, 0.2191], ["Ge", 0.375, 0.125, 0.2191], ["Ge", 0.125, 0.875, 0.2191], ["Ge", 0.375, 0.625, 0.2191], ["Ge", 0.625, 0.375, 0.2191], ["Ge", 0.875, 0.125, 0.2191], ["Ge", 0.625, 0.875, 0.2191], ["Ge", 0.875, 0.625, 0.2191], ["Ge", 0.0, 0.25, 0.1753], ["Ge", 0.25, 0.0, 0.1753], ["Ge", 0.0, 0.75, 0.1753], ["Ge", 0.25, 0.5, 0.1753], ["Ge", 0.5, 0.25, 0.1753], ["Ge", 0.75, 0.0, 0.1753], ["Ge", 0.5, 0.75, 0.1753], ["Ge", 0.75, 0.5, 0.1753], ["Ge", 0.125, 0.125, 0.1315], ["Ge", 0.375, 0.375, 0.1315], ["Ge", 0.125, 0.625, 0.1315], ["Ge", 0.375, 0.875, 0.1315], ["Ge", 0.625, 0.125, 0.1315], ["Ge", 0.875, 0.375, 0.1315], ["Ge", 0.625, 0.625, 0.1315], ["Ge", 0.875, 0.875, 0.1315], ["Ge", 0.002, 0.9941, 0.0857], ["Ge", 0.2558, 0.2434, 0.0884], ["Ge", 0.0027, 0.4934, 0.0893], ["Ge", 0.2486, 0.7506, 0.0863], ["Ge", 0.5006, 0.9982, 0.0893], ["Ge", 0.7501, 0.2499, 0.0863], ["Ge", 0.4946, 0.5012, 0.0851], ["Ge", 0.7541, 0.7477, 0.0874], ["Ge", 0.1185, 0.3541, 0.0476], ["Ge", 0.3777, 0.1177, 0.0446], ["Ge", 0.1173, 0.861, 0.0395], ["Ge", 0.3676, 0.6279, 0.0387], ["Ge", 0.6195, 0.3714, 0.0419], ["Ge", 0.8682, 0.1121, 0.0422], ["Ge", 0.6063, 0.8575, 0.0462], ["Ge", 0.8922, 0.6268, 0.0456], ["Ge", 0.9816, 0.2482, 0.9991], ["Ge", 0.265, 0.9781, 0.0034], ["Ge", 0.0316, 0.7034, 0.985], ["Ge", 0.2219, 0.494, 0.0068], ["Ge", 0.5213, 0.2176, 0.9996], ["Ge", 0.7131, 0.9983, 0.0067], ["Ge", 0.473, 0.7705, 0.9918], ["Ge", 0.7332, 0.5293, 0.0111], ["O", 0.0739, 0.4716, 0.8857], ["Zr", 0.9302, 0.4762, 0.9394], ["O", 0.2935, 0.7471, 0.4871], ["Zr", 0.1225, 0.8812, 0.8342], ["O", 0.9102, 0.7803, 0.6761], ["O", 0.247, 0.3811, 0.5883], ["O", 0.1298, 0.7585, 0.7902], ["O", 0.5563, 0.4384, 0.8491], ["O", 0.0401, 0.2372, 0.5512], ["O", 0.2536, 0.9687, 0.8102], ["O", 0.5027, 0.4977, 0.9501], ["Si", 0.4093, 0.3919, 0.9439], ["Zr", 0.3092, 0.4321, 0.6405], ["O", 0.0947, 0.5742, 0.7364], ["O", 0.3299, 0.6869, 0.5647], ["O", 0.7701, 0.318, 0.8198], ["O", 0.7318, 0.5373, 0.7243], ["O", 0.5807, 0.9156, 0.5475], ["O", 0.9404, 0.2121, 0.8647], ["O", 0.8932, 0.911, 0.549], ["Si", 0.3388, 0.7244, 0.6134], ["Si", 0.4837, 0.1811, 0.7528], ["Zr", 0.7906, 0.8636, 0.7062], ["Si", 0.4728, 0.3418, 0.8253], ["O", 0.4739, 0.262, 0.9485], ["O", 0.0937, 0.0253, 0.5832], ["O", 0.7973, 0.1611, 0.5503], ["O", 0.6719, 0.6204, 0.8858], ["Zr", 0.2166, 0.3613, 0.8609], ["Si", 0.9761, 0.1336, 0.904], ["O", 0.1693, 0.2337, 0.8207], ["O", 0.0129, 0.0636, 0.4859], ["Si", 0.872, 0.7748, 0.5569], ["O", 0.0332, 0.4997, 0.4869], ["O", 0.4126, 0.7717, 0.7043], ["O", 0.384, 0.5384, 0.5006], ["Zr", 0.7205, 0.696, 0.9405], ["Zr", 0.4914, 0.0798, 0.8851], ["Zr", 0.7859, 0.7444, 0.8321], ["O", 0.7564, 0.5194, 0.9562], ["O", 0.0452, 0.6021, 0.6569], ["O", 0.8045, 0.3402, 0.46], ["O", 0.6228, 0.1079, 0.983], ["O", 0.7652, 0.7509, 0.7595], ["O", 0.1001, 0.063, 0.8951], ["O", 0.4517, 0.6982, 0.8461], ["O", 0.3082, 0.6371, 0.7623], ["Zr", 0.466, 0.5962, 0.8974], ["Zr", 0.9579, 0.078, 0.545], ["Si", 0.6291, 0.7947, 0.528], ["O", 0.3048, 0.3908, 0.9778], ["O", 0.4276, 0.8371, 0.7813], ["Si", 0.7195, 0.4185, 0.4903], ["O", 0.9092, 0.6013, 0.8446], ["O", 0.5327, 0.7369, 0.9404], ["O", 0.816, 0.579, 0.6495], ["O", 0.7112, 0.3749, 0.6699], ["Si", 0.4986, 0.8208, 0.8299], ["O", 0.316, 0.6031, 0.6381], ["O", 0.3695, 0.8848, 0.9778], ["Si", 0.6066, 0.0709, 0.6812], ["Si", 0.491, 0.0253, 0.5404], ["O", 0.5054, 0.9692, 0.6723], ["O", 0.6366, 0.8238, 0.8216], ["O", 0.6469, 0.1326, 0.4555], ["O", 0.9164, 0.6663, 0.9467], ["O", 0.4561, 0.0187, 0.4908], ["O", 0.8165, 0.0854, 0.8141], ["O", 0.4204, 0.3598, 0.4414], ["O", 0.6549, 0.0305, 0.9], ["O", 0.8837, 0.0287, 0.9113], ["O", 0.1358, 0.5441, 0.8151], ["Si", 0.261, 0.1126, 0.7119], ["O", 0.188, 0.0798, 0.97], ["Si", 0.9412, 0.5492, 0.5232], ["O", 0.8797, 0.9616, 0.7477], ["O", 0.5929, 0.1279, 0.7275], ["O", 0.561, 0.1438, 0.5517], ["O", 0.5428, 0.6463, 0.7563], ["O", 0.919, 0.8708, 0.8236], ["Si", 0.6079, 0.3174, 0.6406], ["O", 0.0423, 0.0381, 0.8015], ["O", 0.621, 0.4921, 0.4626], ["O", 0.0057, 0.489, 0.5614], ["Si", 0.38, 0.6739, 0.5188], ["O", 0.2999, 0.9832, 0.731], ["O", 0.3436, 0.3977, 0.8204], ["O", 0.472, 0.2254, 0.8547], ["O", 0.7326, 0.009, 0.6782], ["O", 0.228, 0.8648, 0.8825], ["O", 0.7307, 0.7434, 0.5579], ["O", 0.371, 0.2025, 0.7222], ["O", 0.6841, 0.8048, 0.4822], ["Si", 0.7986, 0.4787, 0.6847], ["O", 0.9294, 0.7265, 0.5991], ["O", 0.0956, 0.7025, 0.8742], ["O", 0.9064, 0.3828, 0.9908], ["Si", 0.0476, 0.5798, 0.8539], ["Zr", 0.1313, 0.37, 0.5416], ["Si", 0.0915, 0.1728, 0.7857], ["Si", 0.6861, 0.631, 0.7569], ["O", 0.1505, 0.1572, 0.7408], ["O", 0.3732, 0.0174, 0.5684], ["O", 0.7163, 0.5869, 0.8038], ["O", 0.2155, 0.251, 0.9086], ["O", 0.8071, 0.5077, 0.5132], ["O", 0.1725, 0.4205, 0.681], ["O", 0.6382, 0.7836, 0.6874], ["O", 0.5174, 0.2964, 0.7797], ["Zr", 0.2403, 0.0019, 0.6094], ["Si", 0.1676, 0.6291, 0.7741], ["O", 0.8385, 0.4125, 0.8949], ["O", 0.3054, 0.6583, 0.9145], ["O", 0.585, 0.1792, 0.6508], ["O", 0.4812, 0.383, 0.645], ["O", 0.2233, 0.308, 0.4914], ["Zr", 0.7337, 0.465, 0.8508], ["Si", 0.3535, 0.9707, 0.7766], ["O", 0.7505, 0.9046, 0.962], ["O", 0.1008, 0.5554, 0.976], ["O", 0.4465, 0.0746, 0.7845], ["O", 0.665, 0.6714, 0.0008], ["O", 0.4612, 0.9382, 0.8525], ["O", 0.2377, 0.0991, 0.6635], ["Si", 0.6742, 0.2302, 0.5546], ["Si", 0.9048, 0.9888, 0.7942], ["Si", 0.2153, 0.1134, 0.9217], ["O", 0.9329, 0.4405, 0.6986], ["O", 0.343, 0.06, 0.9135], ["Si", 0.1988, 0.7486, 0.9088], ["O", 0.5166, 0.7105, 0.5199], ["Si", 0.5113, 0.8246, 0.6714], ["O", 0.9887, 0.2202, 0.9438], ["Si", 0.9256, 0.6715, 0.6443], ["Si", 0.7648, 0.9539, 0.914], ["O", 0.1304, 0.7817, 0.9509], ["O", 0.8912, 0.8754, 0.4515], ["Si", 0.4209, 0.7135, 0.7488], ["O", 0.935, 0.6916, 0.5214], ["Si", 0.8685, 0.2188, 0.8208], ["O", 0.4699, 0.7736, 0.6268], ["O", 0.3588, 0.4309, 0.8986], ["O", 0.6499, 0.3285, 0.5186], ["Si", 0.0629, 0.5043, 0.6931], ["O", 0.6643, 0.3134, 0.5951], ["O", 0.778, 0.8247, 0.8922], ["O", 0.2485, 0.8315, 0.6219], ["O", 0.9654, 0.2416, 0.7842]]}, "definitions": "The barrier for holes is the channel's valence edge less the insulator's, and that for electrons is the insulator's conduction edge less the channel's. By our own rule, the glass's valence edge passes over one filled level for every 20 anions, which in oxides usually puts it 0.2 to 0.7 eV under the highest, and with nitrogen can put it further. Its conduction edge passes over up to as many empty levels that are spread over fewer than ten atoms.", "run_times": ["r²SCAN and HSE06 on the channel's crystal in our DFT code (8 atoms): 44 s on 16 vCPUs (Intel Xeon).", "melt, quench and vibrations of the glass with PET-MAD, 6 runs (111 atoms): 1,100 to 2,789 s each on 4 vCPUs (AMD EPYC, Intel Xeon).", "r²SCAN relaxation of the glass in our DFT code, 6 runs (111 atoms): 137 to 367 s each on 16 vCPUs (AMD EPYC, Intel Xeon).", "levels of the glass in our DFT code, once with HSE06 and twice with dielectric-dependent PBE0, 6 runs (111 atoms): 236 to 490 s each on 16 vCPUs (AMD EPYC, Intel Xeon).", "melt and quench of the insulator on the channel with PET-MAD, 10 runs (236 atoms): 626 to 1,889 s each on 16 vCPUs (AMD EPYC, Intel Xeon).", "r²SCAN relaxation of the stack in our DFT code, 10 runs (236 atoms): 250 to 776 s each on 16 vCPUs (AMD EPYC, Intel Xeon)."]}